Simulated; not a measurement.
{"series": "interstitial H in a stack of Si₃N₄ on the polar faces of Al₀.₂₅Ga₀.₇₅N, by its depth at interface 1, the metal face, (0001), of Al₀.₂₅Ga₀.₇₅N under Si₃N₄", "what_changes": "its depth, and with it the local bonds and strain, and the potential of any built-in field, which in a glass is an accident of this small cell", "about": "These values are gathered from the members' own records, and the series may have further members that aren't given here. A pair of members is compared in the methods that have both. The methods disagree on it if two put it in opposite orders, each by more than any stated margin, and it's otherwise too close to tell if one is within that margin. Signs are counted likewise. A percentage is null where the mean size is within the margin. Agreement between methods doesn't show that they're right.", "quantities": [{"quantity": "the formation energy of charge −1, in eV, with atoms exchanged with their elements and the Fermi level at the valence edge of Al₀.₂₅Ga₀.₇₅N", "methods_and_checks": ["Plane-wave PAW DFT, with waves that fade out about a cutoff of 510 eV and end at 561, the one k-point (¼, ¼, ¼) and 0.01 eV of Gaussian smearing. The meta-GGA r²SCAN and the screened hybrid HSE06 each relaxed all the atoms, at a fixed lattice. Each cell is a periodic stack of 200 to 350 atoms or so, and a charge's images are corrected for in a model of layered dielectrics. Each charge has the lowest form that a search found near that site with the charge kept at the defect. Where a level lies outside the stack's gap, one of its charges is only metastable, and may lie several eV over a form that gives its carrier to the bands. A layer's band edges are calculated apart, in the same functional on a k-mesh, and lined up by the potential at its inner atoms. They are the bulk material's, and lack a thin layer's confinement, though a monolayer's are those of the lone sheet. A crystal's have r²SCAN's shift from spin–orbit coupling, which nothing else has, and a glass's lie in the tails of its bands. Against 10 measured levels of dangling bonds at Si and SiC under SiO₂, HSE06 was 0.58 eV off on average (28% of the gap). That failed our check, as it did no better between like cases than predicting no change. On Si its +1/0 levels were on average 0.31 eV too low (28%), and its 0/−1 levels 0.13 eV too high (12%). On SiC those of a C adatom over a second-layer C, which may not be the measured centre, were 2.01 eV too high (62%). On the hollow site, which was tried afterwards, its +1/0 level was 0.43 eV too low (13%), and its 0/−1 level 0.92 eV too high (28%). Against 46 measured levels of main-group defects in bulk crystals, placed in the middle of such stacks' channels, HSE06 gave a value for 43, and was 0.13 eV off on average (7% of the gap). That missed our marks, but beat predicting no change between like cases. Against 24 measured levels of transition metals placed likewise, HSE06 was 0.18 eV off on average (13% of the gap). That passed our check. Against 9 measured levels in insulators, which are less surely assigned, HSE06 gave a value for 7, and was 0.54 eV off on average (8% of the insulator's calculated gap), mostly too low. That missed our marks, but beat predicting no change between like cases. Against 36 measured valence offsets at insulators, HSE06 was 0.73 eV off on average (36% of their size), mostly too low. That missed our marks, but beat predicting no change between like cases. HSE06's isotropic hyperfine couplings were a median of 22% from 9 measured ones. That missed our marks, but beat predicting no change between like cases."], "members": [{"member": "4.6 Å into the Al₀.₂₅Ga₀.₇₅N from interface 2, the N face, (000-1), of Al₀.₂₅Ga₀.₇₅N under Si₃N₄ (started beside N63)", "note": "In HSE06's charge 0 the H is no atom or hydride, but still a proton on an anion, and each electron beyond charge +1 lies on the stack's own atoms beside it.", "HSE06": 4.75, "HISS": 5.24, "r²SCAN": 4.18}, {"member": "5.1 Å into the Al₀.₂₅Ga₀.₇₅N from interface 1, the metal face, (0001), of Al₀.₂₅Ga₀.₇₅N under Si₃N₄ (started beside N104)", "note": "In HSE06's charge 0 the H is no atom or hydride, but still a proton on an anion, and each electron beyond charge +1 lies on the stack's own atoms beside it.", "HSE06": 4.94, "HISS": 5.49, "r²SCAN": 4.34}, {"member": "2.6 Å into the Al₀.₂₅Ga₀.₇₅N from interface 1, the metal face, (0001), of Al₀.₂₅Ga₀.₇₅N under Si₃N₄ (started beside N133)", "note": "In charge −1 the atoms ended in different forms in HSE06 and r²SCAN, so part of their difference is one of structure. In HSE06's charge 0 the H is no atom or hydride, but still a proton on an anion, and each electron beyond charge +1 lies on the stack's own atoms beside it.", "HSE06": 5.04, "HISS": 5.56, "r²SCAN": 4.43}, {"member": "0.9 Å into the amorphous Si₃N₄ from interface 1, the metal face, (0001), of Al₀.₂₅Ga₀.₇₅N under Si₃N₄ (started beside N240)", "note": "In charge −1 the atoms ended in different forms in HSE06 and r²SCAN, so part of their difference is one of structure. In HSE06's charge +1 one of the stack's own H atoms has left its bond (Ga137–H160), which makes another defect. Its energy and levels include that reaction. In HSE06's charge 0 the H is no atom or hydride, but still a proton on an anion, and each electron beyond charge +1 lies on the stack's own atoms beside it.", "HSE06": 3.49, "HISS": 3.79, "r²SCAN": 2.83}, {"member": "0.9 Å into the amorphous Si₃N₄ from interface 1, the metal face, (0001), of Al₀.₂₅Ga₀.₇₅N under Si₃N₄ (started beside N253)", "note": "In HSE06's charge −1 one of the stack's own H atoms has left its bond (N155–H156), which makes another defect. Its energy and levels include that reaction. In HSE06's charge 0 the H is no atom or hydride, but still a proton on an anion, and each electron beyond charge +1 lies on the stack's own atoms beside it.", "HSE06": 3.34, "HISS": 3.83, "r²SCAN": 2.63}, {"member": "4.9 Å into the amorphous Si₃N₄ from interface 1, the metal face, (0001), of Al₀.₂₅Ga₀.₇₅N under Si₃N₄ (started beside N262)", "HSE06": 3.6, "HISS": 4.06, "r²SCAN": 2.99}, {"member": "5.4 Å into the amorphous Si₃N₄ from interface 2, the N face, (000-1), of Al₀.₂₅Ga₀.₇₅N under Si₃N₄ (started beside N267)", "note": "Its own record counts from the other face of Al₀.₂₅Ga₀.₇₅N, whose edge differs by -0.21 eV in HSE06. In charge −1 the atoms ended in different forms in HSE06 and r²SCAN, so part of their difference is one of structure. In HSE06's charge 0 the stack has rebonded well beyond the defect, and an atom over 5 Å away has moved by over 1 Å. Its energy and levels include that rearrangement. A cell of twice the area moves HSE06's energy of charge 0 by +0.31 eV and −1 by -0.62 eV, so the values aren't converged to better than that. In a cell of twice the area, charge −1 relaxed to other bonds, which is part of its change there.", "HSE06": 3.22, "HISS": 3.59, "r²SCAN": 2.62}], "agreement": {"margin": 0.05, "all methods": {"on_each_member's_sign": {"agree": 7, "disagree": 0}, "on_each_pair's_order": {"agree": 19, "disagree": 0, "too_close_to_tell": 2}}, "HISS against HSE06": {"on_each_member's_sign": {"agree": 7, "disagree": 0}, "on_each_pair's_order": {"agree": 20, "disagree": 0, "too_close_to_tell": 1}, "mean_difference": 0.454, "mean_absolute_difference_as_percent_of_the_mean_size": 11.2, "mean_absolute_difference_in_changes_between_members_as_percent_of_their_mean_size": 10.9}, "r²SCAN against HSE06": {"on_each_member's_sign": {"agree": 7, "disagree": 0}, "on_each_pair's_order": {"agree": 20, "disagree": 0, "too_close_to_tell": 1}, "mean_difference": -0.623, "mean_absolute_difference_as_percent_of_the_mean_size": 15.4, "mean_absolute_difference_in_changes_between_members_as_percent_of_their_mean_size": 5.5}}}, {"quantity": "the level +1/−1, in eV over the valence edge of Al₀.₂₅Ga₀.₇₅N", "methods_and_checks": ["Plane-wave PAW DFT, with waves that fade out about a cutoff of 510 eV and end at 561, the one k-point (¼, ¼, ¼) and 0.01 eV of Gaussian smearing. The meta-GGA r²SCAN and the screened hybrid HSE06 each relaxed all the atoms, at a fixed lattice. Each cell is a periodic stack of 200 to 350 atoms or so, and a charge's images are corrected for in a model of layered dielectrics. Each charge has the lowest form that a search found near that site with the charge kept at the defect. Where a level lies outside the stack's gap, one of its charges is only metastable, and may lie several eV over a form that gives its carrier to the bands. A layer's band edges are calculated apart, in the same functional on a k-mesh, and lined up by the potential at its inner atoms. They are the bulk material's, and lack a thin layer's confinement, though a monolayer's are those of the lone sheet. A crystal's have r²SCAN's shift from spin–orbit coupling, which nothing else has, and a glass's lie in the tails of its bands. Against 10 measured levels of dangling bonds at Si and SiC under SiO₂, HSE06 was 0.58 eV off on average (28% of the gap). That failed our check, as it did no better between like cases than predicting no change. On Si its +1/0 levels were on average 0.31 eV too low (28%), and its 0/−1 levels 0.13 eV too high (12%). On SiC those of a C adatom over a second-layer C, which may not be the measured centre, were 2.01 eV too high (62%). On the hollow site, which was tried afterwards, its +1/0 level was 0.43 eV too low (13%), and its 0/−1 level 0.92 eV too high (28%). Against 46 measured levels of main-group defects in bulk crystals, placed in the middle of such stacks' channels, HSE06 gave a value for 43, and was 0.13 eV off on average (7% of the gap). That missed our marks, but beat predicting no change between like cases. Against 24 measured levels of transition metals placed likewise, HSE06 was 0.18 eV off on average (13% of the gap). That passed our check. Against 9 measured levels in insulators, which are less surely assigned, HSE06 gave a value for 7, and was 0.54 eV off on average (8% of the insulator's calculated gap), mostly too low. That missed our marks, but beat predicting no change between like cases. Against 36 measured valence offsets at insulators, HSE06 was 0.73 eV off on average (36% of their size), mostly too low. That missed our marks, but beat predicting no change between like cases. HSE06's isotropic hyperfine couplings were a median of 22% from 9 measured ones. That missed our marks, but beat predicting no change between like cases."], "members": [{"member": "in charge +1, 5.1 Å into the Al₀.₂₅Ga₀.₇₅N from interface 2, the N face, (000-1), of Al₀.₂₅Ga₀.₇₅N under Si₃N₄; in charge −1, 4.6 Å into the Al₀.₂₅Ga₀.₇₅N from interface 2, the N face, (000-1), of Al₀.₂₅Ga₀.₇₅N under Si₃N₄ (started beside N63)", "note": "In HSE06's charge 0 the H is no atom or hydride, but still a proton on an anion, and each electron beyond charge +1 lies on the stack's own atoms beside it.", "HSE06": 3.26, "HISS": 3.75, "TASK": 2.74, "r²SCAN": 2.64}, {"member": "in charge +1, 3.9 Å into the Al₀.₂₅Ga₀.₇₅N from interface 1, the metal face, (0001), of Al₀.₂₅Ga₀.₇₅N under Si₃N₄; in charge −1, 5.1 Å into the Al₀.₂₅Ga₀.₇₅N from interface 1, the metal face, (0001), of Al₀.₂₅Ga₀.₇₅N under Si₃N₄ (started beside N104)", "note": "In HSE06's charge 0 the H is no atom or hydride, but still a proton on an anion, and each electron beyond charge +1 lies on the stack's own atoms beside it.", "HSE06": 2.95, "HISS": 3.45, "TASK": 2.5, "r²SCAN": 2.35}, {"member": "in charge +1, 1.4 Å into the Al₀.₂₅Ga₀.₇₅N from interface 1, the metal face, (0001), of Al₀.₂₅Ga₀.₇₅N under Si₃N₄; in charge −1, 2.6 Å into the Al₀.₂₅Ga₀.₇₅N from interface 1, the metal face, (0001), of Al₀.₂₅Ga₀.₇₅N under Si₃N₄ (started beside N133)", "note": "In charge −1 the atoms ended in different forms in HSE06 and r²SCAN, so part of their difference is one of structure. In HSE06's charge 0 the H is no atom or hydride, but still a proton on an anion, and each electron beyond charge +1 lies on the stack's own atoms beside it.", "HSE06": 3.03, "HISS": 3.51, "TASK": 2.59, "r²SCAN": 2.42}, {"member": "in charge +1, 1.5 Å into the amorphous Si₃N₄ from interface 1, the metal face, (0001), of Al₀.₂₅Ga₀.₇₅N under Si₃N₄; in charge −1, 0.9 Å into the amorphous Si₃N₄ from interface 1, the metal face, (0001), of Al₀.₂₅Ga₀.₇₅N under Si₃N₄ (started beside N253)", "note": "In HSE06's charge −1 one of the stack's own H atoms has left its bond (N155–H156), which makes another defect. Its energy and levels include that reaction. In HSE06's charge 0 the H is no atom or hydride, but still a proton on an anion, and each electron beyond charge +1 lies on the stack's own atoms beside it.", "HSE06": 3.08, "HISS": 3.57, "TASK": 2.55, "r²SCAN": 2.42}, {"member": "in charge +1, 1.8 Å into the amorphous Si₃N₄ from interface 1, the metal face, (0001), of Al₀.₂₅Ga₀.₇₅N under Si₃N₄; in charge −1, 0.9 Å into the amorphous Si₃N₄ from interface 1, the metal face, (0001), of Al₀.₂₅Ga₀.₇₅N under Si₃N₄ (started beside N240)", "note": "In charge −1 the atoms ended in different forms in HSE06 and r²SCAN, so part of their difference is one of structure. In HSE06's charge +1 one of the stack's own H atoms has left its bond (Ga137–H160), which makes another defect. Its energy and levels include that reaction. In HSE06's charge 0 the H is no atom or hydride, but still a proton on an anion, and each electron beyond charge +1 lies on the stack's own atoms beside it.", "HSE06": 3.13, "HISS": 3.5, "TASK": 2.63, "r²SCAN": 2.49}, {"member": "in charge +1, 1.5 Å into the amorphous Si₃N₄ from interface 1, the metal face, (0001), of Al₀.₂₅Ga₀.₇₅N under Si₃N₄; in charge −1, 4.9 Å into the amorphous Si₃N₄ from interface 1, the metal face, (0001), of Al₀.₂₅Ga₀.₇₅N under Si₃N₄ (started beside N262)", "HSE06": 3.21, "HISS": 3.69, "TASK": 2.71, "r²SCAN": 2.6}, {"member": "in charge +1, 4.7 Å into the amorphous Si₃N₄ from interface 2, the N face, (000-1), of Al₀.₂₅Ga₀.₇₅N under Si₃N₄; in charge −1, 5.4 Å into the amorphous Si₃N₄ from interface 2, the N face, (000-1), of Al₀.₂₅Ga₀.₇₅N under Si₃N₄ (started beside N267)", "note": "Its own record counts from the other face of Al₀.₂₅Ga₀.₇₅N, whose edge differs by -0.21 eV in HSE06. In charge −1 the atoms ended in different forms in HSE06 and r²SCAN, so part of their difference is one of structure. In HSE06's charge 0 the stack has rebonded well beyond the defect, and an atom over 5 Å away has moved by over 1 Å. Its energy and levels include that rearrangement. A cell of twice the area moves HSE06's energy of charge 0 by +0.31 eV and −1 by -0.62 eV, so the values aren't converged to better than that. In a cell of twice the area, charge −1 relaxed to other bonds, which is part of its change there.", "HSE06": 3.15, "HISS": 3.57, "TASK": 2.72, "r²SCAN": 2.55}], "agreement": {"margin": 0.05, "HISS against HSE06": {"on_each_member's_sign": {"agree": 7, "disagree": 0}, "on_each_pair's_order": {"agree": 14, "disagree": 0, "too_close_to_tell": 7}, "mean_difference": 0.461, "mean_absolute_difference_as_percent_of_the_mean_size": 14.8, "mean_absolute_difference_in_changes_between_members_as_percent_of_their_mean_size": 39.7}, "TASK against HSE06": {"on_each_member's_sign": {"agree": 7, "disagree": 0}, "on_each_pair's_order": {"agree": 13, "disagree": 0, "too_close_to_tell": 8}, "mean_difference": -0.481, "mean_absolute_difference_as_percent_of_the_mean_size": 15.5, "mean_absolute_difference_in_changes_between_members_as_percent_of_their_mean_size": 37.5}, "r²SCAN against HSE06": {"on_each_member's_sign": {"agree": 7, "disagree": 0}, "on_each_pair's_order": {"agree": 16, "disagree": 0, "too_close_to_tell": 5}, "mean_difference": -0.62, "mean_absolute_difference_as_percent_of_the_mean_size": 19.9, "mean_absolute_difference_in_changes_between_members_as_percent_of_their_mean_size": 19.9}}}, {"quantity": "the formation energy of charge +1, in eV, with atoms exchanged with their elements and the Fermi level at the valence edge of Al₀.₂₅Ga₀.₇₅N", "methods_and_checks": ["Plane-wave PAW DFT, with waves that fade out about a cutoff of 510 eV and end at 561, the one k-point (¼, ¼, ¼) and 0.01 eV of Gaussian smearing. The meta-GGA r²SCAN and the screened hybrid HSE06 each relaxed all the atoms, at a fixed lattice. Each cell is a periodic stack of 200 to 350 atoms or so, and a charge's images are corrected for in a model of layered dielectrics. Each charge has the lowest form that a search found near that site with the charge kept at the defect. Where a level lies outside the stack's gap, one of its charges is only metastable, and may lie several eV over a form that gives its carrier to the bands. A layer's band edges are calculated apart, in the same functional on a k-mesh, and lined up by the potential at its inner atoms. They are the bulk material's, and lack a thin layer's confinement, though a monolayer's are those of the lone sheet. A crystal's have r²SCAN's shift from spin–orbit coupling, which nothing else has, and a glass's lie in the tails of its bands. Against 10 measured levels of dangling bonds at Si and SiC under SiO₂, HSE06 was 0.58 eV off on average (28% of the gap). That failed our check, as it did no better between like cases than predicting no change. On Si its +1/0 levels were on average 0.31 eV too low (28%), and its 0/−1 levels 0.13 eV too high (12%). On SiC those of a C adatom over a second-layer C, which may not be the measured centre, were 2.01 eV too high (62%). On the hollow site, which was tried afterwards, its +1/0 level was 0.43 eV too low (13%), and its 0/−1 level 0.92 eV too high (28%). Against 46 measured levels of main-group defects in bulk crystals, placed in the middle of such stacks' channels, HSE06 gave a value for 43, and was 0.13 eV off on average (7% of the gap). That missed our marks, but beat predicting no change between like cases. Against 24 measured levels of transition metals placed likewise, HSE06 was 0.18 eV off on average (13% of the gap). That passed our check. Against 9 measured levels in insulators, which are less surely assigned, HSE06 gave a value for 7, and was 0.54 eV off on average (8% of the insulator's calculated gap), mostly too low. That missed our marks, but beat predicting no change between like cases. Against 36 measured valence offsets at insulators, HSE06 was 0.73 eV off on average (36% of their size), mostly too low. That missed our marks, but beat predicting no change between like cases. HSE06's isotropic hyperfine couplings were a median of 22% from 9 measured ones. That missed our marks, but beat predicting no change between like cases."], "members": [{"member": "5.1 Å into the Al₀.₂₅Ga₀.₇₅N from interface 2, the N face, (000-1), of Al₀.₂₅Ga₀.₇₅N under Si₃N₄ (started beside N63)", "note": "In HSE06's charge 0 the H is no atom or hydride, but still a proton on an anion, and each electron beyond charge +1 lies on the stack's own atoms beside it.", "HSE06": -1.76, "HISS": -2.26, "r²SCAN": -1.1}, {"member": "3.9 Å into the Al₀.₂₅Ga₀.₇₅N from interface 1, the metal face, (0001), of Al₀.₂₅Ga₀.₇₅N under Si₃N₄ (started beside N104)", "note": "In HSE06's charge 0 the H is no atom or hydride, but still a proton on an anion, and each electron beyond charge +1 lies on the stack's own atoms beside it.", "HSE06": -0.96, "HISS": -1.41, "r²SCAN": -0.36}, {"member": "1.4 Å into the Al₀.₂₅Ga₀.₇₅N from interface 1, the metal face, (0001), of Al₀.₂₅Ga₀.₇₅N under Si₃N₄ (started beside N133)", "note": "In charge −1 the atoms ended in different forms in HSE06 and r²SCAN, so part of their difference is one of structure. In HSE06's charge 0 the H is no atom or hydride, but still a proton on an anion, and each electron beyond charge +1 lies on the stack's own atoms beside it.", "HSE06": -1.02, "HISS": -1.46, "r²SCAN": -0.42}, {"member": "1.5 Å into the amorphous Si₃N₄ from interface 1, the metal face, (0001), of Al₀.₂₅Ga₀.₇₅N under Si₃N₄ (started beside N253)", "note": "In HSE06's charge −1 one of the stack's own H atoms has left its bond (N155–H156), which makes another defect. Its energy and levels include that reaction. In HSE06's charge 0 the H is no atom or hydride, but still a proton on an anion, and each electron beyond charge +1 lies on the stack's own atoms beside it.", "HSE06": -2.83, "HISS": -3.32}, {"member": "1.5 Å into the amorphous Si₃N₄ from interface 1, the metal face, (0001), of Al₀.₂₅Ga₀.₇₅N under Si₃N₄ (started beside N262)", "HSE06": -2.83, "HISS": -3.32}, {"member": "1.8 Å into the amorphous Si₃N₄ from interface 1, the metal face, (0001), of Al₀.₂₅Ga₀.₇₅N under Si₃N₄ (started beside N240)", "note": "In charge −1 the atoms ended in different forms in HSE06 and r²SCAN, so part of their difference is one of structure. In HSE06's charge +1 one of the stack's own H atoms has left its bond (Ga137–H160), which makes another defect. Its energy and levels include that reaction. In HSE06's charge 0 the H is no atom or hydride, but still a proton on an anion, and each electron beyond charge +1 lies on the stack's own atoms beside it.", "HSE06": -2.77, "HISS": -3.22, "r²SCAN": -2.16}, {"member": "4.7 Å into the amorphous Si₃N₄ from interface 2, the N face, (000-1), of Al₀.₂₅Ga₀.₇₅N under Si₃N₄ (started beside N267)", "note": "Its own record counts from the other face of Al₀.₂₅Ga₀.₇₅N, whose edge differs by -0.21 eV in HSE06. In charge −1 the atoms ended in different forms in HSE06 and r²SCAN, so part of their difference is one of structure. In HSE06's charge 0 the stack has rebonded well beyond the defect, and an atom over 5 Å away has moved by over 1 Å. Its energy and levels include that rearrangement. A cell of twice the area moves HSE06's energy of charge 0 by +0.31 eV and −1 by -0.62 eV, so the values aren't converged to better than that. In a cell of twice the area, charge −1 relaxed to other bonds, which is part of its change there.", "HSE06": -3.09, "HISS": -3.55, "r²SCAN": -2.49}]}, {"quantity": "the level 0/−1, in eV over the valence edge of Al₀.₂₅Ga₀.₇₅N", "methods_and_checks": ["Plane-wave PAW DFT, with waves that fade out about a cutoff of 510 eV and end at 561, the one k-point (¼, ¼, ¼) and 0.01 eV of Gaussian smearing. The meta-GGA r²SCAN and the screened hybrid HSE06 each relaxed all the atoms, at a fixed lattice. Each cell is a periodic stack of 200 to 350 atoms or so, and a charge's images are corrected for in a model of layered dielectrics. Each charge has the lowest form that a search found near that site with the charge kept at the defect. Where a level lies outside the stack's gap, one of its charges is only metastable, and may lie several eV over a form that gives its carrier to the bands. A layer's band edges are calculated apart, in the same functional on a k-mesh, and lined up by the potential at its inner atoms. They are the bulk material's, and lack a thin layer's confinement, though a monolayer's are those of the lone sheet. A crystal's have r²SCAN's shift from spin–orbit coupling, which nothing else has, and a glass's lie in the tails of its bands. Against 10 measured levels of dangling bonds at Si and SiC under SiO₂, HSE06 was 0.58 eV off on average (28% of the gap). That failed our check, as it did no better between like cases than predicting no change. On Si its +1/0 levels were on average 0.31 eV too low (28%), and its 0/−1 levels 0.13 eV too high (12%). On SiC those of a C adatom over a second-layer C, which may not be the measured centre, were 2.01 eV too high (62%). On the hollow site, which was tried afterwards, its +1/0 level was 0.43 eV too low (13%), and its 0/−1 level 0.92 eV too high (28%). Against 46 measured levels of main-group defects in bulk crystals, placed in the middle of such stacks' channels, HSE06 gave a value for 43, and was 0.13 eV off on average (7% of the gap). That missed our marks, but beat predicting no change between like cases. Against 24 measured levels of transition metals placed likewise, HSE06 was 0.18 eV off on average (13% of the gap). That passed our check. Against 9 measured levels in insulators, which are less surely assigned, HSE06 gave a value for 7, and was 0.54 eV off on average (8% of the insulator's calculated gap), mostly too low. That missed our marks, but beat predicting no change between like cases. Against 36 measured valence offsets at insulators, HSE06 was 0.73 eV off on average (36% of their size), mostly too low. That missed our marks, but beat predicting no change between like cases. HSE06's isotropic hyperfine couplings were a median of 22% from 9 measured ones. That missed our marks, but beat predicting no change between like cases."], "members": [{"member": "in charge 0, 5.8 Å into the Al₀.₂₅Ga₀.₇₅N from interface 2, the N face, (000-1), of Al₀.₂₅Ga₀.₇₅N under Si₃N₄; in charge −1, 4.6 Å into the Al₀.₂₅Ga₀.₇₅N from interface 2, the N face, (000-1), of Al₀.₂₅Ga₀.₇₅N under Si₃N₄ (started beside N63)", "note": "In HSE06 these two charges are never the lowest together. In HSE06's charge 0 the H is no atom or hydride, but still a proton on an anion, and each electron beyond charge +1 lies on the stack's own atoms beside it.", "HSE06": 1.86, "HISS": 2.29, "TASK": 1.19, "r²SCAN": 1.33}, {"member": "in charge 0, 3.6 Å into the Al₀.₂₅Ga₀.₇₅N from interface 1, the metal face, (0001), of Al₀.₂₅Ga₀.₇₅N under Si₃N₄; in charge −1, 5.1 Å into the Al₀.₂₅Ga₀.₇₅N from interface 1, the metal face, (0001), of Al₀.₂₅Ga₀.₇₅N under Si₃N₄ (started beside N104)", "note": "In HSE06 these two charges are never the lowest together. In HSE06's charge 0 the H is no atom or hydride, but still a proton on an anion, and each electron beyond charge +1 lies on the stack's own atoms beside it.", "HSE06": 2.47, "HISS": 2.97, "TASK": 1.86, "r²SCAN": 1.93}, {"member": "in charge 0, 1.2 Å into the Al₀.₂₅Ga₀.₇₅N from interface 1, the metal face, (0001), of Al₀.₂₅Ga₀.₇₅N under Si₃N₄; in charge −1, 2.6 Å into the Al₀.₂₅Ga₀.₇₅N from interface 1, the metal face, (0001), of Al₀.₂₅Ga₀.₇₅N under Si₃N₄ (started beside N133)", "note": "In HSE06 these two charges are never the lowest together. In charge −1 the atoms ended in different forms in HSE06 and r²SCAN, so part of their difference is one of structure. In HSE06's charge 0 the H is no atom or hydride, but still a proton on an anion, and each electron beyond charge +1 lies on the stack's own atoms beside it.", "HSE06": 2.36, "HISS": 2.89, "TASK": 1.71, "r²SCAN": 1.8}, {"member": "in charge 0, 1.4 Å into the amorphous Si₃N₄ from interface 1, the metal face, (0001), of Al₀.₂₅Ga₀.₇₅N under Si₃N₄; in charge −1, 0.9 Å into the amorphous Si₃N₄ from interface 1, the metal face, (0001), of Al₀.₂₅Ga₀.₇₅N under Si₃N₄ (started beside N253)", "note": "In HSE06 these two charges are never the lowest together. In HSE06's charge −1 one of the stack's own H atoms has left its bond (N155–H156), which makes another defect. Its energy and levels include that reaction. In HSE06's charge 0 the H is no atom or hydride, but still a proton on an anion, and each electron beyond charge +1 lies on the stack's own atoms beside it.", "HSE06": 2.22, "HISS": 2.68, "TASK": 1.35, "r²SCAN": 1.53}, {"member": "in charge 0, 1.7 Å into the amorphous Si₃N₄ from interface 1, the metal face, (0001), of Al₀.₂₅Ga₀.₇₅N under Si₃N₄; in charge −1, 0.9 Å into the amorphous Si₃N₄ from interface 1, the metal face, (0001), of Al₀.₂₅Ga₀.₇₅N under Si₃N₄ (started beside N240)", "note": "In HSE06 these two charges are never the lowest together. In charge −1 the atoms ended in different forms in HSE06 and r²SCAN, so part of their difference is one of structure. In HSE06's charge +1 one of the stack's own H atoms has left its bond (Ga137–H160), which makes another defect. Its energy and levels include that reaction. In HSE06's charge 0 the H is no atom or hydride, but still a proton on an anion, and each electron beyond charge +1 lies on the stack's own atoms beside it.", "HSE06": 2.72, "HISS": 3.07, "TASK": 2.08, "r²SCAN": 2.07}, {"member": "in charge 0, 5.0 Å into the amorphous Si₃N₄ from interface 1, the metal face, (0001), of Al₀.₂₅Ga₀.₇₅N under Si₃N₄; in charge −1, 4.9 Å into the amorphous Si₃N₄ from interface 1, the metal face, (0001), of Al₀.₂₅Ga₀.₇₅N under Si₃N₄ (started beside N262)", "note": "In HSE06 these two charges are never the lowest together.", "HSE06": 1.56, "HISS": 1.93, "TASK": 1.02, "r²SCAN": 1.1}, {"member": "in charge 0, 5.4 Å into the amorphous Si₃N₄ from interface 2, the N face, (000-1), of Al₀.₂₅Ga₀.₇₅N under Si₃N₄; in charge −1, 5.4 Å into the amorphous Si₃N₄ from interface 2, the N face, (000-1), of Al₀.₂₅Ga₀.₇₅N under Si₃N₄ (started beside N267)", "note": "In HSE06 these two charges are never the lowest together. Its own record counts from the other face of Al₀.₂₅Ga₀.₇₅N, whose edge differs by -0.21 eV in HSE06. In charge −1 the atoms ended in different forms in HSE06 and r²SCAN, so part of their difference is one of structure. In HSE06's charge 0 the stack has rebonded well beyond the defect, and an atom over 5 Å away has moved by over 1 Å. Its energy and levels include that rearrangement. A cell of twice the area moves HSE06's energy of charge 0 by +0.31 eV and −1 by -0.62 eV, so the values aren't converged to better than that. In a cell of twice the area, charge −1 relaxed to other bonds, which is part of its change there.", "HSE06": 1.97, "HISS": 2.43, "TASK": 1.5}], "agreement": {"margin": 0.05, "HISS against HSE06": {"on_each_member's_sign": {"agree": 7, "disagree": 0}, "on_each_pair's_order": {"agree": 21, "disagree": 0}, "mean_difference": 0.443, "mean_absolute_difference_as_percent_of_the_mean_size": 20.4, "mean_absolute_difference_in_changes_between_members_as_percent_of_their_mean_size": 16.3}, "TASK against HSE06": {"on_each_member's_sign": {"agree": 7, "disagree": 0}, "on_each_pair's_order": {"agree": 20, "disagree": 1}, "mean_difference": -0.636, "mean_absolute_difference_as_percent_of_the_mean_size": 29.4, "mean_absolute_difference_in_changes_between_members_as_percent_of_their_mean_size": 29.5}, "r²SCAN against HSE06": {"on_each_member's_sign": {"agree": 6, "disagree": 0}, "on_each_pair's_order": {"agree": 15, "disagree": 0}, "mean_difference": -0.572, "mean_absolute_difference_as_percent_of_the_mean_size": 26.0, "mean_absolute_difference_in_changes_between_members_as_percent_of_their_mean_size": 19.7}}}, {"quantity": "the level +1/0, in eV over the valence edge of Al₀.₂₅Ga₀.₇₅N", "methods_and_checks": ["Plane-wave PAW DFT, with waves that fade out about a cutoff of 510 eV and end at 561, the one k-point (¼, ¼, ¼) and 0.01 eV of Gaussian smearing. The meta-GGA r²SCAN and the screened hybrid HSE06 each relaxed all the atoms, at a fixed lattice. Each cell is a periodic stack of 200 to 350 atoms or so, and a charge's images are corrected for in a model of layered dielectrics. Each charge has the lowest form that a search found near that site with the charge kept at the defect. Where a level lies outside the stack's gap, one of its charges is only metastable, and may lie several eV over a form that gives its carrier to the bands. A layer's band edges are calculated apart, in the same functional on a k-mesh, and lined up by the potential at its inner atoms. They are the bulk material's, and lack a thin layer's confinement, though a monolayer's are those of the lone sheet. A crystal's have r²SCAN's shift from spin–orbit coupling, which nothing else has, and a glass's lie in the tails of its bands. Against 10 measured levels of dangling bonds at Si and SiC under SiO₂, HSE06 was 0.58 eV off on average (28% of the gap). That failed our check, as it did no better between like cases than predicting no change. On Si its +1/0 levels were on average 0.31 eV too low (28%), and its 0/−1 levels 0.13 eV too high (12%). On SiC those of a C adatom over a second-layer C, which may not be the measured centre, were 2.01 eV too high (62%). On the hollow site, which was tried afterwards, its +1/0 level was 0.43 eV too low (13%), and its 0/−1 level 0.92 eV too high (28%). Against 46 measured levels of main-group defects in bulk crystals, placed in the middle of such stacks' channels, HSE06 gave a value for 43, and was 0.13 eV off on average (7% of the gap). That missed our marks, but beat predicting no change between like cases. Against 24 measured levels of transition metals placed likewise, HSE06 was 0.18 eV off on average (13% of the gap). That passed our check. Against 9 measured levels in insulators, which are less surely assigned, HSE06 gave a value for 7, and was 0.54 eV off on average (8% of the insulator's calculated gap), mostly too low. That missed our marks, but beat predicting no change between like cases. Against 36 measured valence offsets at insulators, HSE06 was 0.73 eV off on average (36% of their size), mostly too low. That missed our marks, but beat predicting no change between like cases. HSE06's isotropic hyperfine couplings were a median of 22% from 9 measured ones. That missed our marks, but beat predicting no change between like cases."], "members": [{"member": "in charge +1, 5.1 Å into the Al₀.₂₅Ga₀.₇₅N from interface 2, the N face, (000-1), of Al₀.₂₅Ga₀.₇₅N under Si₃N₄; in charge 0, 5.8 Å into the Al₀.₂₅Ga₀.₇₅N from interface 2, the N face, (000-1), of Al₀.₂₅Ga₀.₇₅N under Si₃N₄ (started beside N63)", "note": "In HSE06 these two charges are never the lowest together. In HSE06's charge 0 the H is no atom or hydride, but still a proton on an anion, and each electron beyond charge +1 lies on the stack's own atoms beside it.", "HSE06": 4.66, "HISS": 5.21, "TASK": 4.29, "r²SCAN": 3.95}, {"member": "in charge +1, 3.9 Å into the Al₀.₂₅Ga₀.₇₅N from interface 1, the metal face, (0001), of Al₀.₂₅Ga₀.₇₅N under Si₃N₄; in charge 0, 3.6 Å into the Al₀.₂₅Ga₀.₇₅N from interface 1, the metal face, (0001), of Al₀.₂₅Ga₀.₇₅N under Si₃N₄ (started beside N104)", "note": "In HSE06 these two charges are never the lowest together. In HSE06's charge 0 the H is no atom or hydride, but still a proton on an anion, and each electron beyond charge +1 lies on the stack's own atoms beside it.", "HSE06": 3.43, "HISS": 3.93, "TASK": 3.14, "r²SCAN": 2.77}, {"member": "in charge +1, 1.4 Å into the Al₀.₂₅Ga₀.₇₅N from interface 1, the metal face, (0001), of Al₀.₂₅Ga₀.₇₅N under Si₃N₄; in charge 0, 1.2 Å into the Al₀.₂₅Ga₀.₇₅N from interface 1, the metal face, (0001), of Al₀.₂₅Ga₀.₇₅N under Si₃N₄ (started beside N133)", "note": "In HSE06 these two charges are never the lowest together. In charge −1 the atoms ended in different forms in HSE06 and r²SCAN, so part of their difference is one of structure. In HSE06's charge 0 the H is no atom or hydride, but still a proton on an anion, and each electron beyond charge +1 lies on the stack's own atoms beside it.", "HSE06": 3.69, "HISS": 4.14, "TASK": 3.48, "r²SCAN": 3.04}, {"member": "in charge +1, 1.5 Å into the amorphous Si₃N₄ from interface 1, the metal face, (0001), of Al₀.₂₅Ga₀.₇₅N under Si₃N₄; in charge 0, 1.4 Å into the amorphous Si₃N₄ from interface 1, the metal face, (0001), of Al₀.₂₅Ga₀.₇₅N under Si₃N₄ (started beside N253)", "note": "In HSE06 these two charges are never the lowest together. In HSE06's charge −1 one of the stack's own H atoms has left its bond (N155–H156), which makes another defect. Its energy and levels include that reaction. In HSE06's charge 0 the H is no atom or hydride, but still a proton on an anion, and each electron beyond charge +1 lies on the stack's own atoms beside it.", "HSE06": 3.95, "HISS": 4.46, "TASK": 3.75, "r²SCAN": 3.31}, {"member": "in charge +1, 1.8 Å into the amorphous Si₃N₄ from interface 1, the metal face, (0001), of Al₀.₂₅Ga₀.₇₅N under Si₃N₄; in charge 0, 1.7 Å into the amorphous Si₃N₄ from interface 1, the metal face, (0001), of Al₀.₂₅Ga₀.₇₅N under Si₃N₄ (started beside N240)", "note": "In HSE06 these two charges are never the lowest together. In charge −1 the atoms ended in different forms in HSE06 and r²SCAN, so part of their difference is one of structure. In HSE06's charge +1 one of the stack's own H atoms has left its bond (Ga137–H160), which makes another defect. Its energy and levels include that reaction. In HSE06's charge 0 the H is no atom or hydride, but still a proton on an anion, and each electron beyond charge +1 lies on the stack's own atoms beside it.", "HSE06": 3.54, "HISS": 3.93, "TASK": 3.18, "r²SCAN": 2.91}, {"member": "in charge +1, 1.5 Å into the amorphous Si₃N₄ from interface 1, the metal face, (0001), of Al₀.₂₅Ga₀.₇₅N under Si₃N₄; in charge 0, 5.0 Å into the amorphous Si₃N₄ from interface 1, the metal face, (0001), of Al₀.₂₅Ga₀.₇₅N under Si₃N₄ (started beside N262)", "note": "In HSE06 these two charges are never the lowest together.", "HSE06": 4.87, "HISS": 5.45, "TASK": 4.41, "r²SCAN": 4.1}, {"member": "in charge +1, 4.7 Å into the amorphous Si₃N₄ from interface 2, the N face, (000-1), of Al₀.₂₅Ga₀.₇₅N under Si₃N₄; in charge 0, 5.4 Å into the amorphous Si₃N₄ from interface 2, the N face, (000-1), of Al₀.₂₅Ga₀.₇₅N under Si₃N₄ (started beside N267)", "note": "In HSE06 these two charges are never the lowest together. Its own record counts from the other face of Al₀.₂₅Ga₀.₇₅N, whose edge differs by -0.21 eV in HSE06. In charge −1 the atoms ended in different forms in HSE06 and r²SCAN, so part of their difference is one of structure. In HSE06's charge 0 the stack has rebonded well beyond the defect, and an atom over 5 Å away has moved by over 1 Å. Its energy and levels include that rearrangement. A cell of twice the area moves HSE06's energy of charge 0 by +0.31 eV and −1 by -0.62 eV, so the values aren't converged to better than that. In a cell of twice the area, charge −1 relaxed to other bonds, which is part of its change there.", "HSE06": 4.33, "HISS": 4.72, "TASK": 3.94}], "agreement": {"margin": 0.05, "HISS against HSE06": {"on_each_member's_sign": {"agree": 7, "disagree": 0}, "on_each_pair's_order": {"agree": 20, "disagree": 0, "too_close_to_tell": 1}, "mean_difference": 0.481, "mean_absolute_difference_as_percent_of_the_mean_size": 11.8, "mean_absolute_difference_in_changes_between_members_as_percent_of_their_mean_size": 13.2}, "TASK against HSE06": {"on_each_member's_sign": {"agree": 7, "disagree": 0}, "on_each_pair's_order": {"agree": 20, "disagree": 0, "too_close_to_tell": 1}, "mean_difference": -0.326, "mean_absolute_difference_as_percent_of_the_mean_size": 8.0, "mean_absolute_difference_in_changes_between_members_as_percent_of_their_mean_size": 16.9}, "r²SCAN against HSE06": {"on_each_member's_sign": {"agree": 6, "disagree": 0}, "on_each_pair's_order": {"agree": 15, "disagree": 0}, "mean_difference": -0.677, "mean_absolute_difference_as_percent_of_the_mean_size": 16.8, "mean_absolute_difference_in_changes_between_members_as_percent_of_their_mean_size": 8.5}}}, {"quantity": "the formation energy of charge 0, in eV, with atoms exchanged with their elements", "methods_and_checks": ["Plane-wave PAW DFT, with waves that fade out about a cutoff of 510 eV and end at 561, the one k-point (¼, ¼, ¼) and 0.01 eV of Gaussian smearing. The meta-GGA r²SCAN and the screened hybrid HSE06 each relaxed all the atoms, at a fixed lattice. Each cell is a periodic stack of 200 to 350 atoms or so, and a charge's images are corrected for in a model of layered dielectrics. Each charge has the lowest form that a search found near that site with the charge kept at the defect. Where a level lies outside the stack's gap, one of its charges is only metastable, and may lie several eV over a form that gives its carrier to the bands. A layer's band edges are calculated apart, in the same functional on a k-mesh, and lined up by the potential at its inner atoms. They are the bulk material's, and lack a thin layer's confinement, though a monolayer's are those of the lone sheet. A crystal's have r²SCAN's shift from spin–orbit coupling, which nothing else has, and a glass's lie in the tails of its bands. Against 10 measured levels of dangling bonds at Si and SiC under SiO₂, HSE06 was 0.58 eV off on average (28% of the gap). That failed our check, as it did no better between like cases than predicting no change. On Si its +1/0 levels were on average 0.31 eV too low (28%), and its 0/−1 levels 0.13 eV too high (12%). On SiC those of a C adatom over a second-layer C, which may not be the measured centre, were 2.01 eV too high (62%). On the hollow site, which was tried afterwards, its +1/0 level was 0.43 eV too low (13%), and its 0/−1 level 0.92 eV too high (28%). Against 46 measured levels of main-group defects in bulk crystals, placed in the middle of such stacks' channels, HSE06 gave a value for 43, and was 0.13 eV off on average (7% of the gap). That missed our marks, but beat predicting no change between like cases. Against 24 measured levels of transition metals placed likewise, HSE06 was 0.18 eV off on average (13% of the gap). That passed our check. Against 9 measured levels in insulators, which are less surely assigned, HSE06 gave a value for 7, and was 0.54 eV off on average (8% of the insulator's calculated gap), mostly too low. That missed our marks, but beat predicting no change between like cases. Against 36 measured valence offsets at insulators, HSE06 was 0.73 eV off on average (36% of their size), mostly too low. That missed our marks, but beat predicting no change between like cases. HSE06's isotropic hyperfine couplings were a median of 22% from 9 measured ones. That missed our marks, but beat predicting no change between like cases."], "members": [{"member": "5.8 Å into the Al₀.₂₅Ga₀.₇₅N from interface 2, the N face, (000-1), of Al₀.₂₅Ga₀.₇₅N under Si₃N₄ (started beside N63)", "note": "In HSE06's charge 0 the H is no atom or hydride, but still a proton on an anion, and each electron beyond charge +1 lies on the stack's own atoms beside it.", "HSE06": 2.9, "HISS": 2.95, "r²SCAN": 2.85}, {"member": "3.6 Å into the Al₀.₂₅Ga₀.₇₅N from interface 1, the metal face, (0001), of Al₀.₂₅Ga₀.₇₅N under Si₃N₄ (started beside N104)", "note": "In HSE06's charge 0 the H is no atom or hydride, but still a proton on an anion, and each electron beyond charge +1 lies on the stack's own atoms beside it.", "HSE06": 2.47, "HISS": 2.52, "r²SCAN": 2.41}, {"member": "1.2 Å into the Al₀.₂₅Ga₀.₇₅N from interface 1, the metal face, (0001), of Al₀.₂₅Ga₀.₇₅N under Si₃N₄ (started beside N133)", "note": "In charge −1 the atoms ended in different forms in HSE06 and r²SCAN, so part of their difference is one of structure. In HSE06's charge 0 the H is no atom or hydride, but still a proton on an anion, and each electron beyond charge +1 lies on the stack's own atoms beside it.", "HSE06": 2.68, "HISS": 2.68, "r²SCAN": 2.63}, {"member": "1.4 Å into the amorphous Si₃N₄ from interface 1, the metal face, (0001), of Al₀.₂₅Ga₀.₇₅N under Si₃N₄ (started beside N253)", "note": "In HSE06's charge −1 one of the stack's own H atoms has left its bond (N155–H156), which makes another defect. Its energy and levels include that reaction. In HSE06's charge 0 the H is no atom or hydride, but still a proton on an anion, and each electron beyond charge +1 lies on the stack's own atoms beside it.", "HSE06": 1.12, "HISS": 1.15, "r²SCAN": 1.1}, {"member": "1.7 Å into the amorphous Si₃N₄ from interface 1, the metal face, (0001), of Al₀.₂₅Ga₀.₇₅N under Si₃N₄ (started beside N240)", "note": "In charge −1 the atoms ended in different forms in HSE06 and r²SCAN, so part of their difference is one of structure. In HSE06's charge +1 one of the stack's own H atoms has left its bond (Ga137–H160), which makes another defect. Its energy and levels include that reaction. In HSE06's charge 0 the H is no atom or hydride, but still a proton on an anion, and each electron beyond charge +1 lies on the stack's own atoms beside it.", "HSE06": 0.77, "HISS": 0.72, "r²SCAN": 0.75}, {"member": "5.0 Å into the amorphous Si₃N₄ from interface 1, the metal face, (0001), of Al₀.₂₅Ga₀.₇₅N under Si₃N₄ (started beside N262)", "HSE06": 2.04, "HISS": 2.14, "r²SCAN": 1.89}, {"member": "5.4 Å into the amorphous Si₃N₄ from interface 2, the N face, (000-1), of Al₀.₂₅Ga₀.₇₅N under Si₃N₄ (started beside N267)", "note": "Its own record counts from the other face of Al₀.₂₅Ga₀.₇₅N, whose edge differs by -0.21 eV in HSE06. In charge −1 the atoms ended in different forms in HSE06 and r²SCAN, so part of their difference is one of structure. In HSE06's charge 0 the stack has rebonded well beyond the defect, and an atom over 5 Å away has moved by over 1 Å. Its energy and levels include that rearrangement. A cell of twice the area moves HSE06's energy of charge 0 by +0.31 eV and −1 by -0.62 eV, so the values aren't converged to better than that. In a cell of twice the area, charge −1 relaxed to other bonds, which is part of its change there.", "HSE06": 1.25, "HISS": 1.16}], "agreement": {"margin": 0.05, "all methods": {"on_each_member's_sign": {"agree": 7, "disagree": 0}, "on_each_pair's_order": {"agree": 20, "disagree": 0, "too_close_to_tell": 1}}, "HISS against HSE06": {"on_each_member's_sign": {"agree": 7, "disagree": 0}, "on_each_pair's_order": {"agree": 20, "disagree": 0, "too_close_to_tell": 1}, "mean_difference": 0.0129, "mean_absolute_difference_as_percent_of_the_mean_size": 2.8, "mean_absolute_difference_in_changes_between_members_as_percent_of_their_mean_size": 7.6}, "r²SCAN against HSE06": {"on_each_member's_sign": {"agree": 6, "disagree": 0}, "on_each_pair's_order": {"agree": 15, "disagree": 0}, "mean_difference": -0.0583, "mean_absolute_difference_as_percent_of_the_mean_size": 2.9, "mean_absolute_difference_in_changes_between_members_as_percent_of_their_mean_size": 4.9}}}]}